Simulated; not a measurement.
{"formula": "Y2TeSe2", "space_group": "Immm", "property": "point defect", "of": {"defect": "F on Te's site"}, "method": {"name": "r²SCAN+rVV10 supercell at one k-point, searched from several starting structures in PBEsol, corrected for its size, and set against HSE06's band edges", "program": "VASP 6.6.1, with our DFT code for the band edges and the permittivity, and pydefect 0.10.1 for the correction"}, "notes": ["Charges from +1 to −1 were calculated, in a supercell of 50 atoms whose images lie 12.0 Å apart. There, at one mean-value k-point, away from Γ, VASP relaxed eleven defect structures with PBEsol, and then, with r²SCAN+rVV10, the best at each charge that the defect held. A relaxation stops, often at its first step in the second functional, once it is predicted to gain under 4 meV more in the first or 8 meV in the second, and that gain is counted. One that runs out of steps may have up to 50 meV left. The size correction (after Kumagai and Oba) uses a static permittivity of 11.9 to 16.4 by axis.", "F₂ is taken as no richer than at 1000 K and 1 bar, and all else is at 0 K.", "Only the nearest neighbours are listed, so longer bonds may be left out.", "The remaining notes are on the crystal's structure and ground state.", "The gap in r²SCAN+rVV10 is typically 20 to 30% too narrow, by our tests.", "With spin–orbit coupling a gap in r²SCAN+rVV10 is usually too narrow, so it needn't be nearer the real one than the gap without."], "caution": "Some of these results are doubtful; see the notes after them.", "structure": {"cell": {"a": 4.225, "b": 5.631, "c": 13.301}, "sites": [["Y", "4i", 0, 0, 0.1658], ["Te", "2b", 0, 0.5, 0.5], ["Se", "4j", 0.5, 0, 0.3096]], "relaxed_in": "r²SCAN+rVV10", "starting_structure": "a calculated one, made by putting other elements into a structure from the Materials Project or the Crystallography Open Database and relaxing it with the learned potential PET-OMat"}, "values": {"host_band_gap_eV": 2.14, "stable_charges": [1, 0], "transition_levels": [{"charges": "+1/0", "above_valence_band_eV": 2.11, "below_conduction_band_eV": 0.03, "kind": "shallow donor"}], "formation_energy_with_fermi_level_at_valence_band_top_eV": {"+1": 0.1, "0": 2.21}, "formation_energy_with_fermi_level_in_mid_gap_eV": 1.17, "growth_for_these_energies": {"favours_the_defect": "most", "chemical_potentials_from_elements_at_0_K_eV": {"F": -5.39, "Te": -1.48}, "in_equilibrium_with": ["the phases into which the crystal would decompose, in its place", "solid Y₂Se₃ from the Materials Project", "solid Y₂Te₃ from the Materials Project", "solid Y₃Se₄ (structure by analogy)", "solid YSeF (structure by analogy)"]}}, "ground_state": {"method": "r²SCAN+rVV10", "program": "our DFT code", "energy_above_hull_meV_per_atom": 14, "magnetic_order": "none"}, "notes_on_the_results": {"notes": ["Aligned by the mean electrostatic potential, HSE06's valence-band top lies 0.25 eV below r²SCAN+rVV10's, and its conduction-band bottom 0.15 eV above r²SCAN+rVV10's, whose gap is 1.74 eV with the supercell's settings. These values leave out spin–orbit coupling, which narrows the ground state's gap by 0.15 eV. Unless it is said below, a deep level stays put while those edges move, so its depth changes by that edge's shift.", "The level (+1/0) is shallow: no deeper state of its electron was found by a search that began in PBEsol, and a hydrogen-like model with a calculated band mass of 0.4 free-electron masses binds it by roughly 0.027 eV.", "At a charge of +1, it has 2 Y at 2.23 Å, where Te had 4 Y at 3.05 Å (of which 2 Y are now 4.14 Å away), and lies 1.1 Å off the site.", "These energies put the crystal 14 meV per atom above its competing phases of other formulas, which is within the functional's error, so it is taken as level with them, which narrows the chemical potentials' range or fixes them.", "At a charge of −1 the extra electrons spread widely from each of the search's usual starting structures that settled in PBEsol, whose conduction band lies too low. So four distorted starting structures were relaxed again at a k-point where that band lies 0.27 eV higher. None gave a settled structure with those electrons localised in the gap. A DX centre isn't ruled out."], "on_the_method": {"known_error": "Twenty donors' levels were 0.15 eV from measured ones on average, but the seven deeper than 0.1 eV were 0.4 off and the worst 1.4; formation energies were 0.5 eV off for Schottky and Frenkel pairs, nearly all in halides, and a like calculation of neutral oxygen vacancies was 0.8 eV off."}}, "run_times": {"this_property": ["Our DFT code, r²SCAN single point, 2 runs (5 atoms): 6 s (64 k-points) and 6 s (240 k-points) on 4 vCPUs.", "Our DFT code, r²SCAN single point with band energies, 2 runs (5 atoms, 64 k-points): 5 s (bands at 9 k-points) and 10 s (bands at 78 k-points) on 4 vCPUs.", "Our DFT code, HSE06 single point with band energies (5 atoms, 72 k-points, bands at 5 k-points): 83 s on 16 vCPUs (Intel Xeon).", "Our DFT code, r²SCAN single point with band energies (5 atoms, 135 k-points, bands at 4 k-points): 10 s on 4 vCPUs (Intel Xeon).", "Our DFT code, r²SCAN DFPT Γ-point phonons, permittivity and Born charges with their ground state (5 atoms, 96 k-points, further k-points of its own for the field's response): 27 s on 16 vCPUs (Intel Xeon).", "pydefect, finite-size charge corrections, 9 runs: 2 s each on 4 vCPUs (AMD EPYC), summing to 18 s.", "Its runs, timed or not, include those on the perfect crystal, and any on an element, but not those behind its hull of competing phases."]}}